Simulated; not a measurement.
{"formula": "Nd3Ni13B2", "space_group": "P6/mmm", "property": "sound speeds, the Debye temperature, and rough estimates of the thermal conductivity", "method": {"name": "Christoffel's equation for sound, starting from the crystal as relaxed in optB86b-vdW", "program": "VASP 6.6.1", "run_in": "optB86b-vdW", "by_quantity": ["Debye temperature, longitudinal speed of sound, transverse speed of sound: optB86b-vdW, from the elastic constants"], "in_general": "The elastic constants, from strained cells in the ground state's own method, give the speeds and the Debye temperature. Cahill's model gives the conductivity of a glass, and Slack's formula a rough one for the crystal, with no scattering calculated and the anharmonicity guessed from Poisson's ratio. In our test on 51 measured crystals, with r²SCAN's elastic constants, Slack's was typically off by a factor of 2.6, either way. The ground state's own program gives the stresses. Our own scripts fit the elastic constants to them, and apply the published formulas.", "caveats": ["Our PAW files hold the 4f electrons of Nd in the core, as those of a trivalent ion, so its 4f moments and levels are left out unless a method treats that shell by name."]}, "values": {"longitudinal_sound_speed_of_a_polycrystal_in_km/s": 5.45, "shear_sound_speed_of_a_polycrystal_in_km/s": 2.91, "Debye_mean_of_the_sound_speeds_in_km/s": 3.25, "highest_sound_speed_in_any_direction_in_km/s": 5.76, "lowest_sound_speed_in_any_direction_in_km/s": 2.85, "acoustic_impedance_of_a_polycrystal_in_MRayl": 46.9, "Debye_temperature_from_the_elastic_constants_in_K": 411, "least_lattice_thermal_conductivity_at_300_K_by_Cahill's_model_in_W/(m_K)": 0.99, "lattice_thermal_conductivity_at_300_K_by_Slack's_formula_in_W/(m_K)": null}, "structure": {"cell": {"a": 4.994, "c": 10.876}, "sites": [["Nd", "1a", 0, 0, 0], ["Nd", "2e", 0, 0, 0.3281], ["Ni", "3g", 0.5, 0, 0.5], ["Ni", "4h", "1/3", "2/3", 0.3193], ["Ni", "6i", 0.5, 0, 0.1337], ["B", "2c", "1/3", "2/3", 0]], "relaxed_in": "optB86b-vdW", "starting_structure": "a measured one from the Crystallography Open Database"}, "notes_on_the_results": {"notes": ["Sound, from the elastic constants by VASP's optB86b-vdW: in a polycrystal 5.45 km/s lengthwise and 2.91 in shear, from a bulk modulus of 158 GPa, a shear modulus of 73.0 GPa and a density of 8.61 g/cm³. Its acoustic impedance is 46.9 MRayl.", "The three waves' speeds in km/s are 5.40, 2.87 and 2.85 along a; 5.76, 2.85 and 2.85 along c. Over all directions they range from 2.85 to 5.76.", "Debye temperature: 411 K, from a mean speed of 3.25 km/s, which is over the single crystal's directions and weights the slowest waves most.", "Cahill's model gives 0.99 W/(m K) at 300 K for the conductivity that its lattice would have as a glass, which is roughly the least that it could have.", "In optB86b-vdW it is a metal, whose electrons carry and scatter heat, so Slack's estimate is left out."]}, "run_times": {"this_calculation": ["The learned potential PET-OMat, finite-difference Hessian to precondition DFT's relaxation, 5 runs (18 atoms): 9 to 12 s each on 4 vCPUs (AMD EPYC), summing to 57 s.", "VASP, optB86b-vdW relaxation in a fixed cell for the elastic constants, 5 runs (18 atoms, 864 k-points, spin-polarised): from 31 min (2 steps) to 4.2 h (3 steps) on 32 vCPUs, summing to 9.5 h.", "Together these used 304 vCPU-hours."]}}